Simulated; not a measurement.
{"material": "HfO2 with Y on 6.25% of the cation sites and compensating vacancies on 1.56% of the O sites, as a (001) film at 0% biaxial strain", "series": ["Fluorite oxides with 2 Y on cation sites and 1 anion vacancy, in a cell of 32 formula units, as a (001) film at 0% strain: the host changes", "HfO2 with 2 X on cation sites and 1 anion vacancy, in a cell of 32 formula units, as a (001) film at 0% strain: the element X changes", "HfO2 with 2n Y on cation sites and n anion vacancies, in a cell of 32 formula units, as a (001) film at 0% strain: the number n changes", "HfO2 with 2 Y on cation sites and 1 anion vacancy, in a cell of 32 formula units, as a (001) film: the strain changes"], "method": "Plane-wave PAW DFT in our DFT code, with static nuclei, in a neutral periodic cell of 32 formula units, Hf30Y2O63. Structures were searched with the learned potential PET-MAD, which also proposed the steps, and relaxed on r²SCAN+rVV10's forces at the k-point (¼, ¼, ¼). Values in r²SCAN, PBEsol and LDA are each relaxed again in that functional, on its own lattice, and HSE06's are single points on the r²SCAN+rVV10 structures. Energies, gaps and charges are taken on four k-points that include Γ, after a search for lower electronic states, which also tries spin in the main method, and in the others if the gap is narrow. A gap is between the last filled and the first empty level there, a defect's included. The smooth cutoff is centred at 570 eV, or 510 eV in HSE06. The film is a bulk cell with no surfaces, whose plane is held at this strain from the same composition's stress-free polar phase (positive is tensile). It can stretch and shear out of that plane. The polar phase's long axis is a, its polar and spacer layers alternate along b, and its polar axis is c. Space groups are those of the pure oxides. The starting state was tested for a plateau by relaxing its atoms further, towards 0.001 eV/Å, and then its cell if they moved, and any fall of over 0.5 meV per formula unit was kept. The reversed states and any minimum on a route weren't tested so. The cations are in one fixed quasi-random arrangement. Coordinations are Hoppe's effective ones, with their weighted bond lengths. The dopants' and vacancies' sites aren't searched again in the reversed state, so it can differ in energy. Uniform reversal is a climbing elastic band on which the rows of anions along c are held in step, as is the ions' net shift along a and b. The atoms are otherwise free. A barrier is its top over the starting state. That top wasn't tested for a second unstable direction, so a lower way may lie beside it. The polarisation is half the charge that a reversal moves along c, by Berry phases. Those phases, and the images' and the reversed state's energies, are at (¼, ¼, ¼). The steepest slope is the field along c at which the band's own path would run downhill throughout. Nothing is relaxed in a field, so it only estimates the intrinsic coercive field. Real films switch by nuclei and moving walls, at lower fields. The free path holds no atoms, and its barrier depends on the cell's size. It was searched with PET-MAD, on which its way between the saddles rests. The other methods have only the saddle that is highest in the main one.", "known_errors": ["The checks against measurements give mean differences, for r²SCAN+rVV10 unless another method is named. Our marks were set beforehand. A value's is in brackets, and changes between compositions or stresses have to be within 50% of their size, with 80% going the right way.", "The polarisation by the tetragonal route, against spontaneous ones inferred from Y-doped HfO2 films: 12% off on 3 values (mark 20%). This met our marks.", "That polarisation, against √3 times the remanent one of (111) HfO2 films with Ce, Y or Zr: 2.1 times as large on 5 values (mark 20%); the changes are 46% off; 2 of 2 go the right way. This missed our marks. A remanent value counts only the part of a film that is polar and switches.", "The steepest slope of a uniform reversal's energy against its polarisation, on the route where it's least, against the coercive fields along c of (111) HfO2 films with Ce, Y or Zr: 7.7 times as large on 5 values (mark 50%). This missed our marks. Films switch by nuclei and moving walls.", "Barriers have no measured values. Other dopants weren't checked, nor the effects of vacancies or strain.", "VASP's r²SCAN+rVV10 differs by 4% on 22 barriers (of 74 meV per formula unit on average).", "In undoped crystals, on 24 barriers (of 106 meV per formula unit on average), the differences from the RPA are 5% for r²SCAN+rVV10, 7% for r²SCAN, 5% for PBEsol, 9% for LDA and 12% for HSE06.", "The free path is searched twice, the second time harder, and the lower sound one is kept. ", "Our DFT code warns that the Berry phases' mesh is coarse, but 2×2×4 k-points changed 15 polarisations by 0.3% at most.", "Another quasi-random arrangement of the dopants changed 48 uniform barriers by 11% on average, and 37 meV per formula unit at most."], "doubts": ["Some of these results are doubtful; see the notes after them."], "starting_state": {"r²SCAN+rVV10": {"a_b_c_A": [5.245, 5.034, 5.073], "angles_deg": [89.7, 89.9, 90.0], "volume_per_cation_site_A3": 33.49, "by_element": {"Y": {"coordination": 6.4, "bond_A": 2.254, "bader_charge_e": 2.24}, "Hf": {"coordination": 6.7, "bond_A": 2.129, "bader_charge_e": 2.73}, "O": {"coordination": 3.4, "bond_A": 2.133, "bader_charge_e": -1.37}}, "mean_anion_shifts_from_fluorite_A": {"tetragonal_along_a": 0.342, "polar_along_c": 0.272, "antipolar_along_c": 0.272}, "mean_stress_in_the_plane_GPa": 0.1}, "gap_eV": {"r²SCAN+rVV10": 3.82, "HSE06": 4.94}}, "uniform_reversal": {"by the tetragonal structure": {"motion": "The threefold oxygens go back through their fluorite sites, and the same layers end polar.", "barrier_meV_per_formula_unit": {"r²SCAN+rVV10": 70.6, "r²SCAN": 71.0, "PBEsol": 65.8, "LDA": 63.1, "HSE06": 66.2}, "polarisation_uC_per_cm2": {"r²SCAN+rVV10": 49.0, "r²SCAN": 47.4, "PBEsol": 49.5, "LDA": 51.7}, "steepest_slope_as_a_field_there_and_back_MV_per_cm": {"r²SCAN+rVV10": [14.7, 13.0], "r²SCAN": [14.5, 12.6], "PBEsol": [14.1, 12.3], "LDA": [13.8, 12.9]}, "reversed_state's_energy_meV_per_formula_unit": {"r²SCAN+rVV10": 18.0, "r²SCAN": 17.6, "PBEsol": 15.9, "LDA": 16.4}, "r²SCAN+rVV10": {"tetragonal_minimum": "none, so the band may pass by other structures", "anions'_mean_travel_against_the_cations_A": 0.535, "effective_charge_of_an_anion_over_that_travel_e": -1.95, "images": {"charge_switched_uC_per_cm2": [0.0, 6.1, 12.7, 19.9, 28.4, 39.4, 49.2, 59.1, 65.5, 77.0, 85.3, 91.9, 98.0], "energy_meV_per_formula_unit": [0.0, 7.6, 25.9, 46.9, 61.6, 65.4, 65.7, 68.9, 70.4, 61.6, 42.3, 25.2, 18.0], "largest_force_left_eV_per_A": 0.03}}, "top": {"r²SCAN+rVV10": {"a_b_c_A": [5.245, 5.034, 5.071], "angles_deg": [90.7, 90.0, 90.0], "volume_per_cation_site_A3": 33.47, "by_element": {"Y": {"coordination": 6.8, "bond_A": 2.264, "bader_charge_e": 2.24}, "Hf": {"coordination": 6.3, "bond_A": 2.127, "bader_charge_e": 2.73}, "O": {"coordination": 3.2, "bond_A": 2.133, "bader_charge_e": -1.37}}, "mean_anion_shifts_from_fluorite_A": {"tetragonal_along_a": 0.278, "polar_along_c": -0.079, "antipolar_along_c": -0.061}, "mean_stress_in_the_plane_GPa": 0.2}, "gap_eV": {"r²SCAN+rVV10": 4.27, "HSE06": 5.4}}}, "with the layers changing roles": {"motion": "The spacer layers turn polar as the polar ones turn into spacers. Halfway is the Pbcn structure, or the tetragonal one where the antipolar shift vanishes.", "barrier_meV_per_formula_unit": {"r²SCAN+rVV10": 66.2, "HSE06": 60.6}, "polarisation_uC_per_cm2": {"r²SCAN+rVV10": 49.2, "r²SCAN": 47.1, "PBEsol": 49.2, "LDA": 51.5}, "steepest_slope_as_a_field_there_and_back_MV_per_cm": {"r²SCAN+rVV10": [14.4, 10.6]}, "reversed_state's_energy_meV_per_formula_unit": {"r²SCAN+rVV10": 17.0, "r²SCAN": 16.5, "PBEsol": 17.1, "LDA": 18.4}, "no_field": "In r²SCAN, PBEsol and LDA the band takes another way, or is too irregular for one.", "antipolar_shift_near_halfway_A": {"r²SCAN+rVV10": 0.05, "r²SCAN": 0.2, "PBEsol": 0.06, "LDA": 0.05}, "r²SCAN+rVV10": {"anions'_mean_travel_against_the_cations_A": 0.536, "effective_charge_of_an_anion_over_that_travel_e": -1.95, "images": {"charge_switched_uC_per_cm2": [0.0, 7.1, 14.3, 22.2, 31.4, 44.0, 50.3, 51.4, 62.3, 74.4, 83.8, 91.4, 98.4], "energy_meV_per_formula_unit": [0.0, 9.8, 30.6, 51.1, 63.4, 65.2, 65.9, 66.1, 64.4, 57.6, 40.8, 24.5, 17.0], "largest_force_left_eV_per_A": 0.07}}, "top": {"r²SCAN+rVV10": {"a_b_c_A": [5.245, 5.034, 5.077], "angles_deg": [90.2, 92.1, 90.0], "volume_per_cation_site_A3": 33.49, "by_element": {"Y": {"coordination": 6.9, "bond_A": 2.272, "bader_charge_e": 2.24}, "Hf": {"coordination": 6.3, "bond_A": 2.123, "bader_charge_e": 2.73}, "O": {"coordination": 3.2, "bond_A": 2.13, "bader_charge_e": -1.37}}, "mean_anion_shifts_from_fluorite_A": {"tetragonal_along_a": 0.28, "polar_along_c": -0.008, "antipolar_along_c": 0.069}, "mean_stress_in_the_plane_GPa": -0.5}, "gap_eV": {"r²SCAN+rVV10": 4.32, "HSE06": 5.45}}}, "across the cation planes": {"motion": "The threefold oxygens go on through a plane of cations, by the Pbcm structure. That moves charge the opposite way to the other two routes.", "barrier_meV_per_formula_unit": {"r²SCAN+rVV10": 166.5, "r²SCAN": 178.1, "PBEsol": 166.9, "LDA": 164.8, "HSE06": 194.0}, "polarisation_uC_per_cm2": {"r²SCAN+rVV10": 67.5, "r²SCAN": 68.6, "PBEsol": 67.2, "LDA": 67.0}, "steepest_slope_as_a_field_there_and_back_MV_per_cm": {"r²SCAN+rVV10": [18.8, 18.3], "r²SCAN": [19.4, 19.3], "PBEsol": [19.0, 18.7], "LDA": [19.4, 19.1]}, "reversed_state's_energy_meV_per_formula_unit": {"r²SCAN+rVV10": 3.1, "r²SCAN": 3.2, "PBEsol": 2.9, "LDA": 2.8}, "r²SCAN+rVV10": {"anions'_mean_travel_against_the_cations_A": 0.705, "effective_charge_of_an_anion_over_that_travel_e": -2.03, "images": {"charge_switched_uC_per_cm2": [0.0, 7.6, 17.7, 31.3, 47.8, 66.0, 85.3, 102.7, 116.9, 127.4, 134.9], "energy_meV_per_formula_unit": [0.0, 10.8, 48.0, 97.4, 146.0, 166.3, 146.9, 99.9, 46.9, 12.8, 3.1], "largest_force_left_eV_per_A": 0.06}}, "top": {"r²SCAN+rVV10": {"a_b_c_A": [5.245, 5.034, 4.97], "angles_deg": [91.0, 89.9, 90.0], "volume_per_cation_site_A3": 32.8, "by_element": {"Y": {"coordination": 6.1, "bond_A": 2.266, "bader_charge_e": 2.23}, "Hf": {"coordination": 6.2, "bond_A": 2.114, "bader_charge_e": 2.71}, "O": {"coordination": 3.1, "bond_A": 2.109, "bader_charge_e": -1.36}}, "mean_anion_shifts_from_fluorite_A": {"tetragonal_along_a": 0.353, "polar_along_c": 0.605, "antipolar_along_c": 0.604}, "mean_stress_in_the_plane_GPa": 0.4}, "gap_eV": {"r²SCAN+rVV10": 3.83, "HSE06": 4.86}}}}, "easiest_uniform_route": {"r²SCAN+rVV10": "with the layers changing roles", "HSE06": "with the layers changing roles"}, "lowest_free_path_found": {"search": "PET-MAD relaxed 14 paths, towards 3 reversed states. The one that was kept, by its r²SCAN+rVV10 top, began as the route across the cation planes, taken by single rows of oxygen. It has 10 high summits in PET-MAD, of which r²SCAN+rVV10 refined 1.", "barrier_meV_per_formula_unit": {"r²SCAN+rVV10": 34.4, "r²SCAN": 33.6, "PBEsol": 31.3, "LDA": 34.1, "HSE06": 35.0}, "PET-MAD": {"deepest_well_on_the_way_under_both_polar_states_meV_per_formula_unit": 40}, "r²SCAN+rVV10": {"barrier_eV_per_cell": 1.1, "barrier_over_the_lowest_uniform_one": 0.52, "rows_of_oxygen_at_the_top": {"under a fifth of the way": 0, "on their way": 3, "over four fifths of the way": 5}}, "top": {"r²SCAN+rVV10": {"a_b_c_A": [5.245, 5.034, 5.094], "angles_deg": [92.8, 90.3, 90.0], "volume_per_cation_site_A3": 33.58, "by_element": {"Y": {"coordination": 6.4, "bond_A": 2.253, "bader_charge_e": 2.24}, "Hf": {"coordination": 6.6, "bond_A": 2.126, "bader_charge_e": 2.72}, "O": {"coordination": 3.4, "bond_A": 2.129, "bader_charge_e": -1.37}}, "mean_anion_shifts_from_fluorite_A": {"tetragonal_along_a": 0.279, "polar_along_c": 0.862, "antipolar_along_c": 0.858}, "mean_stress_in_the_plane_GPa": 0.4}, "gap_eV": {"r²SCAN+rVV10": 4.15, "HSE06": 5.26}}}, "changes": {"from": "HfO2 with Y on 6.25% of the cation sites and compensating vacancies on 1.56% of the O sites, stress-free", "the barrier to uniform reversal by the tetragonal structure, in meV per formula unit": {"r²SCAN+rVV10": 4.2, "r²SCAN": 4.9, "PBEsol": 3.8, "LDA": 2.9, "HSE06": 5.2, "methods_agree_on_the_sign": "yes"}, "the barrier to uniform reversal with the layers changing roles, in meV per formula unit": "Not compared, as the two cases' bands pass by different structures halfway.", "the barrier to uniform reversal across the cation planes, in meV per formula unit": {"r²SCAN+rVV10": 2.2, "r²SCAN": 2.1, "PBEsol": 2.1, "LDA": 2.5, "HSE06": 1.0, "methods_agree_on_the_sign": "too close to tell"}, "the barrier on the lowest free path found, in meV per formula unit": {"r²SCAN+rVV10": -16.8, "r²SCAN": -22.1, "PBEsol": -19.2, "LDA": -15.4, "methods_agree_on_the_sign": "yes"}, "the polarisation that reverses by the tetragonal structure, in μC/cm²": {"r²SCAN+rVV10": 0.0, "r²SCAN": -0.1, "PBEsol": 0.0, "LDA": 0.0, "methods_agree_on_the_sign": "too close to tell"}, "the polarisation that reverses across the cation planes, in μC/cm²": {"r²SCAN+rVV10": 0.0, "r²SCAN": 0.1, "PBEsol": 0.1, "LDA": 0.0, "methods_agree_on_the_sign": "too close to tell"}}, "r²SCAN+rVV10_structure_at_the_top_with_the_layers_changing_roles": {"cell_A": [[10.489, 0.0, 0.0], [0.0, 10.069, 0.0], [-0.378, -0.037, 10.147]], "fractional_positions": {"Y": "0.9985 0.9966 0.0210; 0.2449 0.5031 0.2734", "Hf": "0.0071 0.0049 0.5138; 0.9961 0.2533 0.2700; 0.9960 0.2573 0.7675; 0.0031 0.5037 0.0139; 0.0078 0.5020 0.5118; 0.9936 0.7502 0.2675; 0.9980 0.7534 0.7632; 0.2441 0.9939 0.2770; 0.2414 0.9944 0.7708; 0.2355 0.2336 0.0056; 0.2607 0.2459 0.5150; 0.2404 0.5010 0.7728; 0.2508 0.7529 0.0255; 0.2619 0.7480 0.5191; 0.4990 0.0179 0.0215; 0.5089 0.0046 0.5243; 0.5107 0.2486 0.2778; 0.4893 0.2644 0.7780; 0.5073 0.5213 0.0092; 0.5047 0.5077 0.5171; 0.5013 0.7579 0.2720; 0.4894 0.7653 0.7765; 0.7456 0.9975 0.2668; 0.7458 0.9866 0.7706; 0.7569 0.2428 0.0106; 0.7587 0.2397 0.5183; 0.7392 0.4983 0.2660; 0.7443 0.4912 0.7651; 0.7591 0.7434 0.0086; 0.7595 0.7415 0.5145", "O": "0.1552 0.1165 0.1397; 0.1027 0.1230 0.3838; 0.1625 0.1259 0.6334; 0.1060 0.1280 0.8833; 0.1034 0.3654 0.1421; 0.1450 0.3722 0.4082; 0.0913 0.3872 0.6557; 0.1441 0.3778 0.8971; 0.1455 0.6198 0.1227; 0.1034 0.6279 0.3883; 0.1600 0.6299 0.6375; 0.0949 0.6179 0.8786; 0.1072 0.8639 0.1573; 0.1546 0.8798 0.4074; 0.0947 0.8835 0.6513; 0.1474 0.8693 0.8938; 0.3984 0.1694 0.1279; 0.3575 0.1278 0.3868; 0.4151 0.1360 0.6373; 0.3488 0.1309 0.8828; 0.4022 0.3770 0.3845; 0.3429 0.3801 0.6485; 0.3890 0.3827 0.9132; 0.3988 0.6286 0.1367; 0.3618 0.6362 0.3944; 0.4125 0.6332 0.6395; 0.3496 0.6371 0.8863; 0.3494 0.8869 0.1475; 0.4045 0.8797 0.3992; 0.3484 0.8801 0.6506; 0.3950 0.8867 0.9015; 0.6479 0.1381 0.1439; 0.6076 0.1168 0.3919; 0.6644 0.1124 0.6348; 0.5974 0.1339 0.8912; 0.5673 0.3964 0.1533; 0.6547 0.3673 0.3915; 0.5915 0.3700 0.6438; 0.6426 0.3829 0.8976; 0.6504 0.6364 0.1379; 0.6028 0.6201 0.3855; 0.6615 0.6121 0.6287; 0.6053 0.6355 0.8834; 0.5890 0.8961 0.1557; 0.6549 0.8691 0.3947; 0.5969 0.8701 0.6496; 0.6423 0.8841 0.9054; 0.8919 0.1351 0.1434; 0.8545 0.1207 0.3913; 0.9130 0.1300 0.6350; 0.8470 0.1205 0.8845; 0.8371 0.3799 0.1445; 0.9002 0.3720 0.3979; 0.8442 0.3698 0.6506; 0.8964 0.3642 0.9013; 0.9013 0.6292 0.1326; 0.8517 0.6223 0.3825; 0.9089 0.6273 0.6316; 0.8499 0.6120 0.8881; 0.8436 0.8717 0.1502; 0.9047 0.8696 0.4004; 0.8461 0.8723 0.6465; 0.8881 0.8584 0.8919"}}, "notes_on_the_results": {"doubts": ["In r²SCAN the band with the layers changing roles settled on another way than in r²SCAN+rVV10, so its top (65.4 meV per formula unit) isn't counted as this route's barrier.", "In PBEsol the band with the layers changing roles settled on another way than in r²SCAN+rVV10, so its top (61.0 meV per formula unit) isn't counted as this route's barrier.", "In LDA the band with the layers changing roles settled on another way than in r²SCAN+rVV10, so its top (61.6 meV per formula unit) isn't counted as this route's barrier.", "In PET-MAD the free path passes through a structure 40 meV per formula unit below both polar states. The barrier that is given counts from the start, and the climb out of that structure is larger."]}, "run_times": ["tighter r²SCAN+rVV10 relaxations of the phases in our DFT code, 6 runs (95 atoms): 69 to 303 s each on 8 vCPUs (AMD EPYC 9755, Intel Xeon, Intel Xeon 6975P-C).", "one route's r²SCAN+rVV10 relaxations and elastic bands in our DFT code, with starts and steps from PET-MAD, 3 runs (95 atoms): 837 to 4,079 s each on 8 vCPUs (AMD EPYC 9755, Intel Xeon Platinum 8124M).", "a search for paths with PET-MAD, and its r²SCAN+rVV10 saddles in our DFT code, 2 runs (95 atoms): 1,041 to 1,629 s each on 16 vCPUs (Intel Xeon 6975P-C).", "r²SCAN+rVV10 single points in our DFT code, with a search for lower electronic states and Bader charges (95 atoms): 2,129 s on 8 vCPUs (AMD EPYC 9755).", "the phases, bands and saddle relaxed again in r²SCAN, in our DFT code, with steps from PET-MAD (95 atoms): 3,495 s on 8 vCPUs (AMD EPYC 9755).", "tighter r²SCAN relaxations of the phases in our DFT code (95 atoms): 371 s on 8 vCPUs (AMD EPYC 9755).", "r²SCAN single points in our DFT code, with a search for lower electronic states (95 atoms): 1,318 s on 8 vCPUs (Intel Xeon 6975P-C).", "the phases, bands and saddle relaxed again in PBEsol, in our DFT code, with steps from PET-MAD (95 atoms): 3,268 s on 8 vCPUs (AMD EPYC 9755).", "tighter PBEsol relaxations of the phases in our DFT code (95 atoms): 257 s on 8 vCPUs (AMD EPYC 9755).", "PBEsol single points in our DFT code, with a search for lower electronic states (95 atoms): 258 s on 8 vCPUs (AMD EPYC 9755).", "the phases, bands and saddle relaxed again in LDA, in our DFT code, with steps from PET-MAD (95 atoms): 3,344 s on 8 vCPUs (AMD EPYC 9755).", "tighter LDA relaxations of the phases in our DFT code (95 atoms): 212 s on 8 vCPUs (AMD EPYC 9755).", "LDA single points in our DFT code, with a search for lower electronic states (95 atoms): 260 s on 8 vCPUs (AMD EPYC 9755).", "HSE06 single points in our DFT code, with a search for lower electronic states (95 atoms): 77 s on one H100.", "r²SCAN+rVV10 single points in our DFT code, with a search for lower electronic states and Berry phases (95 atoms): 2,885 s on 8 vCPUs (AMD EPYC 9755).", "r²SCAN single points in our DFT code, with a search for lower electronic states and Berry phases (95 atoms): 4,462 s on 8 vCPUs (AMD EPYC 9755).", "PBEsol single points in our DFT code, with a search for lower electronic states and Berry phases (95 atoms): 899 s on 8 vCPUs (AMD EPYC 9755).", "LDA single points in our DFT code, with a search for lower electronic states and Berry phases (95 atoms): 900 s on 8 vCPUs (AMD EPYC 9755)."]}